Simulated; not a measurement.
{"formula": "InSn2Sb3", "space_group": "I4/mmm", "property": "band gap", "method": {"name": "HSE06, without phonons or spin–orbit coupling, but for the values that name the coupling", "program": "dft", "known_error": "In our tests HSE06 closed several narrow gaps, of up to 0.3 eV, and an optical one of 0.75 eV. A zero can also be false where the real crystal has a lower symmetry."}, "structure": {"cell": {"a": 4.308, "c": 18.235}, "sites": [["In", "2a", 0, 0, 0], ["Sn", "4e", 0, 0, 0.3327], ["Sb", "2b", 0, 0, 0.5], ["Sb", "4e", 0, 0, 0.1663]], "relaxed_in": "r²SCAN+rVV10", "starting_structure": "a calculated one from the Alexandria database"}, "values": {"band_gap_eV": 0.0, "band_gap_with_spin_orbit_eV": 0.0}, "ground_state": {"method": "r²SCAN+rVV10", "program": "dft", "energy_above_hull_meV_per_atom": 52, "band_gap_eV": 0.0, "band_gap_with_spin_orbit_eV": 0.0, "magnetic_order": "none"}, "notes_on_the_results": {"notes": ["When HSE06 is made self-consistent with spin–orbit coupling, there is still no gap."]}, "run_times": {"this_property": ["HSE06 single point with band energies (6 atoms, 147 k-points, bands at 10 k-points): 23 s on 16 vCPUs (AMD EPYC).", "r²SCAN+SOC single point with band energies (6 atoms, 243 k-points, with a search for the band edges over many further k-points): 16 s on 16 vCPUs (AMD EPYC).", "HSE06+SOC single point with band energies (6 atoms, 147 k-points, bands at 4 k-points): 3.2 min on 16 vCPUs (AMD EPYC).", "r²SCAN single point, 2 runs (6 atoms): 5 s (64 k-points) and 13 s (512 k-points) on 4 vCPUs (AMD EPYC).", "r²SCAN single point with band energies (6 atoms, 243 k-points, bands at 127 k-points): 13 s on 4 vCPUs (AMD EPYC).", "Together these used 64 vCPU-minutes."]}}